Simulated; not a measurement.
{"series": "Responses to fields and strains: ZrO2 with 2n Sb on cation sites and n anion vacancies, in a cell of 32 formula units, stress-free", "what_changes": "the number n", "about": "These values are gathered from the members' own records, and the series may have further members that aren't given here. A pair of members is compared in the methods that have both. The methods disagree on it if two put it in opposite orders, each by more than any stated margin, and it's otherwise too close to tell if one is within that margin. Signs are counted likewise. A percentage is null where the mean size is within the margin. Agreement between methods doesn't show that they're right.", "quantities": [{"quantity": "the polar phase's mean static permittivity", "methods_and_checks": ["DFT, for one domain at 0 K, from structures that the learned potential PET-MAD proposed. Each functional has its own relaxations. Against measurements, the static permittivity of stress-free cells in r²SCAN+rVV10 had errors of −31 to +145% (8 values) in HfO2 and its alloys and −11 to +27% (6 values) in ZrO2 and its alloys."], "members": [{"member": "n = 0 (Zr32O64)", "r²SCAN+rVV10": 25.0, "r²SCAN": 25.8, "PBEsol": 26.4, "LDA": 24.5, "HSE06": 24.8}, {"member": "n = 1 (Zr30Sb2O63)", "r²SCAN+rVV10": 25.9, "r²SCAN": 26.7, "PBEsol": 27.3, "LDA": 25.5, "HSE06": 25.7}, {"member": "n = 2 (Zr28Sb4O62)", "r²SCAN+rVV10": 31.3, "r²SCAN": 42.4, "PBEsol": 30.9, "LDA": 27.9, "HSE06": 35.9}, {"member": "n = 3 (Zr26Sb6O61)", "r²SCAN+rVV10": 26.7, "r²SCAN": 27.6, "PBEsol": 28.5, "LDA": 26.7, "HSE06": 27.4}], "agreement": {"margin": 0.3, "all methods": {"on_each_member's_sign": {"agree": 4, "disagree": 0}, "on_each_pair's_order": {"agree": 6, "disagree": 0}}, "r²SCAN against r²SCAN+rVV10": {"on_each_member's_sign": {"agree": 4, "disagree": 0}, "on_each_pair's_order": {"agree": 6, "disagree": 0}, "mean_difference": 3.4, "mean_absolute_difference_as_percent_of_the_mean_size": 12.5, "mean_absolute_difference_in_changes_between_members_as_percent_of_their_mean_size": 157.4}, "PBEsol against r²SCAN+rVV10": {"on_each_member's_sign": {"agree": 4, "disagree": 0}, "on_each_pair's_order": {"agree": 6, "disagree": 0}, "mean_difference": 1.05, "mean_absolute_difference_as_percent_of_the_mean_size": 4.6, "mean_absolute_difference_in_changes_between_members_as_percent_of_their_mean_size": 33.5}, "LDA against r²SCAN+rVV10": {"on_each_member's_sign": {"agree": 4, "disagree": 0}, "on_each_pair's_order": {"agree": 6, "disagree": 0}, "mean_difference": -1.08, "mean_absolute_difference_as_percent_of_the_mean_size": 3.9, "mean_absolute_difference_in_changes_between_members_as_percent_of_their_mean_size": 52.3}, "HSE06 against r²SCAN+rVV10": {"on_each_member's_sign": {"agree": 4, "disagree": 0}, "on_each_pair's_order": {"agree": 6, "disagree": 0}, "mean_difference": 1.22, "mean_absolute_difference_as_percent_of_the_mean_size": 5.2, "mean_absolute_difference_in_changes_between_members_as_percent_of_their_mean_size": 77.7}}}, {"quantity": "the polar phase's e33, in C/m²", "methods_and_checks": ["DFT, for one domain at 0 K, from structures that the learned potential PET-MAD proposed. Each functional has its own relaxations. Signs are for an axis along the polarisation, as counted from the fluorite structure. This quantity wasn't checked against measurements in HfO2 or ZrO2."], "members": [{"member": "n = 0 (Zr32O64)", "r²SCAN+rVV10": -1.66, "r²SCAN": -1.48, "PBEsol": -1.56, "LDA": -1.78, "HSE06": -1.41}, {"member": "n = 1 (Zr30Sb2O63)", "r²SCAN+rVV10": -1.37, "r²SCAN": -1.2, "PBEsol": -1.33, "LDA": -1.56, "HSE06": -1.14}, {"member": "n = 2 (Zr28Sb4O62)", "r²SCAN": -6.41, "PBEsol": -1.92, "LDA": -1.7, "HSE06": -3.79}, {"member": "n = 3 (Zr26Sb6O61)", "r²SCAN": -0.85, "PBEsol": -0.95, "LDA": -1.05, "HSE06": -1.11}]}, {"quantity": "the polar phase's d33 with its plane clamped, in pm/V", "methods_and_checks": ["DFT, for one domain at 0 K, from structures that the learned potential PET-MAD proposed. Each functional has its own relaxations. Signs are for an axis along the polarisation, as counted from the fluorite structure. This quantity wasn't checked against measurements in HfO2 or ZrO2."], "members": [{"member": "n = 0 (Zr32O64)", "r²SCAN+rVV10": -4.43, "r²SCAN": -3.9, "PBEsol": -4.29, "LDA": -4.76, "HSE06": -3.56}, {"member": "n = 1 (Zr30Sb2O63)", "r²SCAN+rVV10": -3.96, "r²SCAN": -3.42, "PBEsol": -3.95, "LDA": -4.49, "HSE06": -3.14}, {"member": "n = 2 (Zr28Sb4O62)", "note": "Its own record lists a doubt. The polar phase's softest strain has a modulus of 46 GPa in r²SCAN+rVV10, 5 GPa in r²SCAN, 45 GPa in PBEsol, 65 GPa in LDA and 42 GPa in HSE06, so the constants d that involve it are uncertain.", "r²SCAN": -55.04, "PBEsol": -7.12, "LDA": -5.27, "HSE06": -13.26}, {"member": "n = 3 (Zr26Sb6O61)", "note": "Its own record lists a doubt. The polar phase's softest strain has a modulus of 57 GPa in r²SCAN+rVV10, 48 GPa in r²SCAN, 52 GPa in PBEsol, 63 GPa in LDA and 25 GPa in HSE06, so the constants d that involve it are uncertain.", "r²SCAN": -3.28, "PBEsol": -3.48, "LDA": -3.51, "HSE06": -6.54}]}, {"quantity": "the tetragonal phase's mean static permittivity", "methods_and_checks": ["DFT, for one domain at 0 K, from structures that the learned potential PET-MAD proposed. Each functional has its own relaxations. Against measurements, the static permittivity of stress-free cells in r²SCAN+rVV10 had errors of −31 to +145% (8 values) in HfO2 and its alloys and −11 to +27% (6 values) in ZrO2 and its alloys."], "members": [{"member": "n = 0 (Zr32O64)", "r²SCAN+rVV10": 48.7, "r²SCAN": 56.8, "PBEsol": 51.5, "LDA": 40.2, "HSE06": 52.3}, {"member": "n = 1 (Zr30Sb2O63)", "note": "In r²SCAN+rVV10, r²SCAN, PBEsol and HSE06 the tetragonal cell has distorted with the cell's own period, and only 53 to 76% of the Hf and Zr that could have eight bonds keep them. That can halve its permittivity. The other methods are in a less distorted form.", "r²SCAN+rVV10": 38.8, "r²SCAN": 39.3, "PBEsol": 41.1, "LDA": 39.5, "HSE06": 36.5}, {"member": "n = 2 (Zr28Sb4O62)", "note": "In every method the tetragonal cell has distorted with the cell's own period, and only 52 to 76% of the Hf and Zr that could have eight bonds keep them. That can halve its permittivity.", "r²SCAN+rVV10": 36.8, "r²SCAN": 37.0, "PBEsol": 39.4, "LDA": 37.8, "HSE06": 35.3}, {"member": "n = 3 (Zr26Sb6O61)", "note": "In every method the tetragonal cell has distorted with the cell's own period, and only 49 to 68% of the Hf and Zr that could have eight bonds keep them. That can halve its permittivity.", "r²SCAN+rVV10": 33.2, "r²SCAN": 32.9, "PBEsol": 35.1, "LDA": 35.3, "HSE06": 30.5}], "agreement": {"margin": 0.4, "all methods": {"on_each_member's_sign": {"agree": 4, "disagree": 0}, "on_each_pair's_order": {"agree": 6, "disagree": 0}}, "r²SCAN against r²SCAN+rVV10": {"on_each_member's_sign": {"agree": 4, "disagree": 0}, "on_each_pair's_order": {"agree": 6, "disagree": 0}, "mean_difference": 2.12, "mean_absolute_difference_as_percent_of_the_mean_size": 5.8, "mean_absolute_difference_in_changes_between_members_as_percent_of_their_mean_size": 52.6}, "PBEsol against r²SCAN+rVV10": {"on_each_member's_sign": {"agree": 4, "disagree": 0}, "on_each_pair's_order": {"agree": 6, "disagree": 0}, "mean_difference": 2.4, "mean_absolute_difference_as_percent_of_the_mean_size": 6.1, "mean_absolute_difference_in_changes_between_members_as_percent_of_their_mean_size": 6.2}, "LDA against r²SCAN+rVV10": {"on_each_member's_sign": {"agree": 4, "disagree": 0}, "on_each_pair's_order": {"agree": 6, "disagree": 0}, "mean_difference": -1.18, "mean_absolute_difference_as_percent_of_the_mean_size": 7.8, "mean_absolute_difference_in_changes_between_members_as_percent_of_their_mean_size": 66.2}, "HSE06 against r²SCAN+rVV10": {"on_each_member's_sign": {"agree": 4, "disagree": 0}, "on_each_pair's_order": {"agree": 6, "disagree": 0}, "mean_difference": -0.725, "mean_absolute_difference_as_percent_of_the_mean_size": 6.4, "mean_absolute_difference_in_changes_between_members_as_percent_of_their_mean_size": 40.6}}}, {"quantity": "the monoclinic phase's mean static permittivity", "methods_and_checks": ["DFT, for one domain at 0 K, from structures that the learned potential PET-MAD proposed. Each functional has its own relaxations. Against measurements, the static permittivity of stress-free cells in r²SCAN+rVV10 had errors of −31 to +145% (8 values) in HfO2 and its alloys and −11 to +27% (6 values) in ZrO2 and its alloys."], "members": [{"member": "n = 0 (Zr32O64)", "r²SCAN+rVV10": 19.8, "r²SCAN": 20.1, "PBEsol": 20.6, "LDA": 19.5, "HSE06": 19.2}, {"member": "n = 1 (Zr30Sb2O63)", "r²SCAN+rVV10": 20.9, "r²SCAN": 21.1, "PBEsol": 21.8, "LDA": 20.7, "HSE06": 20.1}, {"member": "n = 2 (Zr28Sb4O62)", "r²SCAN+rVV10": 22.6, "r²SCAN": 23.4, "PBEsol": 23.4, "LDA": 21.8, "HSE06": 22.8}, {"member": "n = 3 (Zr26Sb6O61)", "r²SCAN+rVV10": 23.0, "r²SCAN": 23.6, "PBEsol": 23.9, "LDA": 22.3, "HSE06": 22.9}], "agreement": {"margin": 0.2, "all methods": {"on_each_member's_sign": {"agree": 4, "disagree": 0}, "on_each_pair's_order": {"agree": 5, "disagree": 0, "too_close_to_tell": 1}}, "r²SCAN against r²SCAN+rVV10": {"on_each_member's_sign": {"agree": 4, "disagree": 0}, "on_each_pair's_order": {"agree": 5, "disagree": 0, "too_close_to_tell": 1}, "mean_difference": 0.475, "mean_absolute_difference_as_percent_of_the_mean_size": 2.2, "mean_absolute_difference_in_changes_between_members_as_percent_of_their_mean_size": 18.6}, "PBEsol against r²SCAN+rVV10": {"on_each_member's_sign": {"agree": 4, "disagree": 0}, "on_each_pair's_order": {"agree": 6, "disagree": 0}, "mean_difference": 0.85, "mean_absolute_difference_as_percent_of_the_mean_size": 3.9, "mean_absolute_difference_in_changes_between_members_as_percent_of_their_mean_size": 3.5}, "LDA against r²SCAN+rVV10": {"on_each_member's_sign": {"agree": 4, "disagree": 0}, "on_each_pair's_order": {"agree": 6, "disagree": 0}, "mean_difference": -0.5, "mean_absolute_difference_as_percent_of_the_mean_size": 2.3, "mean_absolute_difference_in_changes_between_members_as_percent_of_their_mean_size": 19.5}, "HSE06 against r²SCAN+rVV10": {"on_each_member's_sign": {"agree": 4, "disagree": 0}, "on_each_pair's_order": {"agree": 5, "disagree": 0, "too_close_to_tell": 1}, "mean_difference": -0.325, "mean_absolute_difference_as_percent_of_the_mean_size": 2.0, "mean_absolute_difference_in_changes_between_members_as_percent_of_their_mean_size": 31.0}}}]}